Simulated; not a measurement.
{"material": "amorphous Dy₀.₆In₀.₄O₁.₅ on 4H-SiC", "family": "amorphous insulators on GaN and silicon carbide", "design": {"channel": "4H-SiC", "host": "Dy", "guest": "In", "share": 0.4, "nitrogen": 0}, "what": "one cell of amorphous Dy₀.₆In₀.₄O₁.₅", "formula": "Dy25In17O63", "method": "Quenched from the melt with the learned potential PET-MAD, which also gave the vibrations, and relaxed with its cell in r²SCAN (our DFT code). The gap with vibrations is from one snapshot, so its difference from the gap at rest is noisy. A gap is at Γ. It passes over one filled level for every 20 anions, and up to as many empty ones that are spread over fewer than ten atoms. The optical permittivity is from r²SCAN in VASP.", "check_against_measurements": {"summary": "Barriers for holes were compared with 18 photoemission values from three groups, mostly of simple oxides on GaN. A change of insulator within one group's values was 0.63 eV off, against 1.03 eV for predicting no change, but among the metal oxides alone it was hardly better than predicting no change. Barriers for electrons failed the same check (1.6 eV off, no better than no change), and oxynitrides, the interface's own dipole and the other properties are unchecked.", "properties": {"barrier for holes": {"bar": "missed, with an error in a change of 0.63 eV, where 0.5 was allowed and predicting no change gives 1.03", "least_change_taken_as_resolved": "0.65 eV"}}, "failed": {"barrier for electrons": "an error in a change of 1.63 eV, against a bar of 0.50 and 1.60 for predicting no change"}}, "known_limit": "Against 12 measured cases on GaN and SiC, ten of this method's conduction edges were within about 0.8 eV, as often high as low. MgO's was about 3 eV too low, and that of an oxide of Al and Ti 1.5 eV too high. So a change in the barrier for electrons between insulators was no better than predicting none. Where our DFT code holds a lanthanide's 4f shell in the core, it uses pslibrary's PAW files with an added f projector. That projector was set by agreement with VASP, so a repeat in VASP isn't wholly independent.", "caveats": ["The learned potential treated Dy as Y. DFT has Dy with its 4f shell in the core, so the edges leave out any 4f levels.", "By our own rule, a cell is partly crystallised if its cations' strongest Bragg peak is over half a perfect crystal's. Glassy ones have 0.15 to 0.4 of it, and some lie between.", "The hybrid's gaps of these glasses can miss those of real films by about 2 eV either way. Silica's is 9.9 eV against a measured 8.9 (Afanas'ev and Stesmans, 2000), and MgO's barriers on GaN are 2.3 eV for holes and 0.1 for electrons, against a measured 1.2 and 2.8 (Supardan and colleagues, 2019)."], "quench_ps": 13.8, "partly_crystallised": false, "density_g_cm3": 7.477, "optical_permittivity_zz": 3.91, "gap_ev": {"r2scan": 2.622, "hse06": 3.611, "dielectric_dependent_pbe0": 4.392, "dielectric_dependent_pbe0_with_vibrations": 4.155}, "cations": {"Dy": {"anions_around": 6.2, "median_bond_angstrom": 2.286}, "In": {"anions_around": 5.0, "median_bond_angstrom": 2.134}}, "largest_force_left_ev_angstrom": 0.033, "structure_from_learned_potential": {"lattice_angstrom": [[11.639, 0.0, 0.0], [0.0, 11.639, 0.0], [0.0, 0.0, 11.639]], "sites_fractional": [["Dy", 0.4268, 0.9731, 0.3631], ["O", 0.9348, 0.8886, 0.7675], ["Dy", 0.1473, 0.3031, 0.4882], ["In", 0.3962, 0.5188, 0.4095], ["Dy", 0.2424, 0.758, 0.4316], ["In", 0.7808, 0.2571, 0.6077], ["O", 0.6266, 0.9348, 0.4049], ["Dy", 0.0076, 0.0595, 0.6922], ["In", 0.4306, 0.5769, 0.8372], ["O", 0.9133, 0.359, 0.6753], ["In", 0.9373, 0.2706, 0.2833], ["O", 0.0518, 0.0117, 0.214], ["O", 0.589, 0.9488, 0.9454], ["O", 0.2613, 0.4997, 0.097], ["O", 0.2463, 0.522, 0.828], ["O", 0.0951, 0.811, 0.3189], ["O", 0.3539, 0.7019, 0.7407], ["Dy", 0.2466, 0.1163, 0.8787], ["O", 0.7445, 0.1357, 0.4802], ["O", 0.9921, 0.8499, 0.0617], ["In", 0.4929, 0.9879, 0.7899], ["Dy", 0.9923, 0.2417, 0.9752], ["O", 0.4725, 0.4265, 0.758], ["Dy", 0.7683, 0.9858, 0.8454], ["Dy", 0.7441, 0.9601, 0.5539], ["O", 0.6374, 0.2609, 0.7102], ["In", 0.9361, 0.7175, 0.2907], ["O", 0.2962, 0.9894, 0.2038], ["O", 0.3933, 0.9118, 0.652], ["O", 0.7703, 0.4043, 0.4887], ["O", 0.8176, 0.3521, 0.9732], ["O", 0.3505, 0.6224, 0.5414], ["In", 0.7236, 0.6807, 0.7289], ["O", 0.2792, 0.3782, 0.3748], ["Dy", 0.1293, 0.568, 0.9753], ["O", 0.938, 0.9339, 0.5302], ["In", 0.194, 0.1407, 0.188], ["Dy", 0.4652, 0.2876, 0.6316], ["Dy", 0.1517, 0.4672, 0.2491], ["O", 0.6438, 0.9425, 0.7088], ["O", 0.6766, 0.7454, 0.5676], ["O", 0.4086, 0.1337, 0.7408], ["Dy", 0.714, 0.2378, 0.0926], ["Dy", 0.2455, 0.8387, 0.7929], ["O", 0.5342, 0.0319, 0.213], ["Dy", 0.9291, 0.4962, 0.5334], ["O", 0.5965, 0.2638, 0.2654], ["O", 0.1817, 0.0012, 0.7392], ["Dy", 0.3948, 0.6378, 0.1568], ["O", 0.1168, 0.4659, 0.6063], ["O", 0.0983, 0.1932, 0.3312], ["O", 0.2466, 0.9514, 0.4454], ["O", 0.2715, 0.6117, 0.3081], ["In", 0.1516, 0.8677, 0.1525], ["Dy", 0.389, 0.3643, 0.0303], ["O", 0.0282, 0.5957, 0.1859], ["O", 0.4219, 0.1381, 0.4607], ["O", 0.5656, 0.2939, 0.9941], ["In", 0.6146, 0.7642, 0.9655], ["In", 0.9518, 0.7693, 0.9077], ["In", 0.4261, 0.2642, 0.3316], ["O", 0.8371, 0.0914, 0.0003], ["O", 0.9287, 0.5983, 0.9656], ["O", 0.8991, 0.6301, 0.6993], ["Dy", 0.4373, 0.9356, 0.0816], ["Dy", 0.1718, 0.3554, 0.7685], ["O", 0.2907, 0.2922, 0.9013], ["O", 0.0202, 0.3512, 0.1404], ["O", 0.2973, 0.7828, 0.0923], ["O", 0.2736, 0.2726, 0.6237], ["O", 0.1224, 0.7274, 0.876], ["Dy", 0.2885, 0.0691, 0.5955], ["O", 0.9487, 0.6704, 0.4631], ["Dy", 0.887, 0.4715, 0.826], ["Dy", 0.0685, 0.0005, 0.4021], ["O", 0.0752, 0.1932, 0.8115], ["Dy", 0.4844, 0.7609, 0.6012], ["O", 0.4746, 0.5499, 0.0057], ["Dy", 0.8773, 0.501, 0.1219], ["O", 0.708, 0.5219, 0.8151], ["O", 0.7761, 0.6076, 0.2614], ["O", 0.336, 0.2531, 0.176], ["In", 0.623, 0.3719, 0.8473], ["O", 0.1516, 0.7586, 0.6121], ["O", 0.8258, 0.0969, 0.7026], ["In", 0.9718, 0.7746, 0.61], ["O", 0.4362, 0.792, 0.4063], ["O", 0.7707, 0.7871, 0.8874], ["O", 0.8232, 0.1284, 0.2349], ["O", 0.3497, 0.9556, 0.9121], ["In", 0.8897, 0.9788, 0.1426], ["O", 0.7917, 0.3626, 0.2179], ["O", 0.1025, 0.1246, 0.5459], ["Dy", 0.6669, 0.4367, 0.3421], ["O", 0.0502, 0.4115, 0.9033], ["O", 0.5303, 0.5778, 0.2984], ["Dy", 0.6462, 0.756, 0.3037], ["O", 0.5486, 0.7738, 0.1305], ["O", 0.134, 0.1275, 0.0261], ["O", 0.8141, 0.8496, 0.2507], ["In", 0.2191, 0.5995, 0.6652], ["O", 0.5589, 0.7122, 0.8041], ["O", 0.0127, 0.403, 0.3878], ["In", 0.6651, 0.0986, 0.325], ["O", 0.5047, 0.3819, 0.4576]]}, "structure_after_r2scan": {"lattice_angstrom": [[11.468, -0.341, 0.046], [-0.341, 11.701, -0.136], [0.046, -0.136, 11.634]], "sites_fractional": [["Dy", 0.4207, 0.9786, 0.3488], ["O", 0.9279, 0.8809, 0.761], ["Dy", 0.1458, 0.3022, 0.4938], ["In", 0.3982, 0.5281, 0.4197], ["Dy", 0.2406, 0.7584, 0.4259], ["In", 0.7852, 0.2514, 0.6109], ["O", 0.6149, 0.9326, 0.4074], ["Dy", 0.0046, 0.0568, 0.6909], ["In", 0.4273, 0.5747, 0.8359], ["O", 0.9292, 0.3517, 0.6733], ["In", 0.9335, 0.2632, 0.2867], ["O", 0.0492, 0.0085, 0.2141], ["O", 0.5836, 0.9364, 0.9367], ["O", 0.2688, 0.5081, 0.0982], ["O", 0.2466, 0.5263, 0.8301], ["O", 0.0962, 0.8093, 0.3122], ["O", 0.3568, 0.7145, 0.7588], ["Dy", 0.2419, 0.124, 0.8801], ["O", 0.7645, 0.1309, 0.477], ["O", 0.9946, 0.855, 0.0485], ["In", 0.491, 0.0047, 0.7924], ["Dy", 0.9844, 0.2369, 0.9755], ["O", 0.4746, 0.4202, 0.7747], ["Dy", 0.7627, 0.9691, 0.8469], ["Dy", 0.745, 0.954, 0.5544], ["O", 0.6392, 0.2603, 0.7123], ["In", 0.9366, 0.7077, 0.2873], ["O", 0.2967, 0.9994, 0.1942], ["O", 0.3865, 0.9174, 0.656], ["O", 0.7726, 0.4014, 0.4943], ["O", 0.8092, 0.3441, 0.9695], ["O", 0.3623, 0.648, 0.5443], ["In", 0.7313, 0.6664, 0.7236], ["O", 0.281, 0.3794, 0.3834], ["Dy", 0.1329, 0.5783, 0.9824], ["O", 0.9377, 0.9288, 0.5269], ["In", 0.1902, 0.1435, 0.1851], ["Dy", 0.4689, 0.2963, 0.6332], ["Dy", 0.1561, 0.4541, 0.2468], ["O", 0.6278, 0.9319, 0.7036], ["O", 0.69, 0.7498, 0.5709], ["O", 0.4092, 0.1437, 0.7426], ["Dy", 0.7018, 0.2275, 0.1001], ["Dy", 0.243, 0.8488, 0.7953], ["O", 0.5443, 0.0403, 0.2031], ["Dy", 0.9391, 0.4931, 0.5341], ["O", 0.5948, 0.265, 0.278], ["O", 0.177, 0.0051, 0.7397], ["Dy", 0.3888, 0.6562, 0.1734], ["O", 0.1269, 0.4702, 0.6075], ["O", 0.098, 0.1922, 0.3337], ["O", 0.2487, 0.9524, 0.4425], ["O", 0.2641, 0.6017, 0.319], ["In", 0.1507, 0.8711, 0.147], ["Dy", 0.3885, 0.3762, 0.0342], ["O", 0.0382, 0.5849, 0.1809], ["O", 0.4264, 0.1431, 0.4602], ["O", 0.5589, 0.2974, 0.0064], ["In", 0.607, 0.7364, 0.9661], ["In", 0.9496, 0.7624, 0.9004], ["In", 0.4229, 0.2727, 0.3385], ["O", 0.8309, 0.0826, 0.9983], ["O", 0.93, 0.5958, 0.9661], ["O", 0.906, 0.6225, 0.6974], ["Dy", 0.4418, 0.9324, 0.0758], ["Dy", 0.1691, 0.3587, 0.771], ["O", 0.2851, 0.3018, 0.9068], ["O", 0.017, 0.3395, 0.1414], ["O", 0.2882, 0.779, 0.0802], ["O", 0.2751, 0.2746, 0.6286], ["O", 0.1182, 0.7182, 0.8584], ["Dy", 0.2895, 0.0715, 0.5955], ["O", 0.9544, 0.6641, 0.4596], ["Dy", 0.8926, 0.4665, 0.826], ["Dy", 0.0695, 0.9969, 0.4002], ["O", 0.0708, 0.1932, 0.8122], ["Dy", 0.4984, 0.776, 0.633], ["O", 0.4881, 0.5841, 0.0047], ["Dy", 0.8804, 0.4901, 0.1191], ["O", 0.7145, 0.5161, 0.8189], ["O", 0.7815, 0.5962, 0.2553], ["O", 0.3296, 0.2706, 0.1796], ["In", 0.6278, 0.3648, 0.8577], ["O", 0.1543, 0.7647, 0.6102], ["O", 0.8178, 0.0853, 0.7027], ["In", 0.972, 0.7734, 0.6054], ["O", 0.4116, 0.7953, 0.3287], ["O", 0.7665, 0.7775, 0.8906], ["O", 0.8183, 0.1225, 0.2305], ["O", 0.3453, 0.9712, 0.9165], ["In", 0.8866, 0.9736, 0.138], ["O", 0.7903, 0.3545, 0.2196], ["O", 0.1052, 0.1206, 0.5459], ["Dy", 0.673, 0.4417, 0.3466], ["O", 0.0501, 0.413, 0.9132], ["O", 0.5337, 0.5831, 0.3027], ["Dy", 0.6396, 0.7622, 0.2972], ["O", 0.5527, 0.7827, 0.1304], ["O", 0.1247, 0.1288, 0.0252], ["O", 0.8169, 0.8411, 0.248], ["In", 0.2191, 0.6143, 0.6719], ["O", 0.5665, 0.6965, 0.7901], ["O", 0.0154, 0.3979, 0.3895], ["In", 0.6636, 0.102, 0.333], ["O", 0.5066, 0.3965, 0.4654]]}, "run_times": ["r²SCAN and HSE06 on the channel's crystal in our DFT code (8 atoms): 8 s on 16 vCPUs (Intel Xeon).", "melt, quench and vibrations of the glass with PET-MAD, 6 runs (105 atoms): 1,919 to 2,367 s each on 4 vCPUs (AMD EPYC).", "r²SCAN relaxation of the glass in our DFT code, 6 runs (105 atoms): 134 to 602 s each on 16 vCPUs (AMD EPYC, Intel Xeon).", "levels of the glass in our DFT code, once with HSE06 and twice with dielectric-dependent PBE0, 6 runs (105 atoms): 254 to 641 s each on 16 vCPUs (AMD EPYC, Intel Xeon).", "melt and quench of the insulator on the channel with PET-MAD, 10 runs (280 atoms): 1,009 to 1,487 s each on 16 vCPUs (AMD EPYC).", "r²SCAN relaxation of the stack in our DFT code, 10 runs (376 atoms): 245 to 602 s each on 16 vCPUs (AMD EPYC, Intel Xeon)."]}